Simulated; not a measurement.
{"formula": "FePd12Sn3", "space_group": "P4/mmm", "property": "Mössbauer parameters", "of": {"nucleus": "119Sn"}, "method": {"name": "r²SCAN", "program": "dft", "known_error": "In our tests its isomer shifts missed 27 measured ones by 0.12 mm/s on average, and its splittings were typically a quarter off, and too large for tin(II)."}, "notes": ["The parameters are for atoms at rest. Velocities are for the γ ray of 23.87 keV. The splitting has the sign of eQVzz, for the excited level's tabulated quadrupole moment Q of −132 mb (Stone, IAEA, INDC(NDS)-0833, 2021). A site's number counts its element's sites in the structure's order.", "The hyperfine field rests on the calculated magnetic order, leaves out its orbital and dipolar parts, and isn't given as a value. At Sb in Pd₂MnSb it was 15% too large (Phys. Rev. C 13, OSTI 7362589).", "The isomer shift is against CaSnO₃ or SnO₂, from the density at the nucleus by a straight line that is fitted to the measured shifts of 27 sites. How well it ranks similar crystals hasn't been tested.", "Spin–orbit coupling is left out, which can move the gradients at and beside Sn. In our tests it moved some heavy elements' by next to nothing, and Bi's in Bi₂Se₃ by over half.", "The gradients are those of the magnetic state, whose order, uneven filling of the orbitals or slight distortion can give a site a gradient or an asymmetry that the structure's symmetry forbids.", "The remaining notes are on the crystal's structure and ground state.", "r²SCAN puts the magnetic metals Cr, Fe and Co too low in energy beside many of their compounds, so one that has been made can seem unstable, most of all where that element is among its competing phases.", "r²SCAN can give a metal moments that are too large, or that the real one lacks, and can choose the wrong order."], "caution": "Some of these results are doubtful; see the notes after them.", "structure": {"cell": {"a": 3.976, "c": 15.81}, "sites": [["Fe", "1a", 0, 0, 0], ["Pd", "1c", 0.5, 0.5, 0], ["Pd", "1d", 0.5, 0.5, 0.5], ["Pd", "2h", 0.5, 0.5, 0.2457], ["Pd", "4i", 0, 0.5, 0.1173], ["Pd", "4i", 0, 0.5, 0.3725], ["Sn", "1b", 0, 0, 0.5], ["Sn", "2g", 0, 0, 0.2443]], "relaxed_in": "r²SCAN", "starting_structure": "a calculated one from the Alexandria database"}, "values": {"sites": {"Sn1": {"isomer_shift_mm_per_s": 1.69, "quadrupole_splitting_mm_per_s": 0.01, "contact_hyperfine_field_T": null}, "Sn2": {"isomer_shift_mm_per_s": 1.67, "quadrupole_splitting_mm_per_s": 0.03, "contact_hyperfine_field_T": null}}, "mean_isomer_shift_mm_per_s": 1.68}, "ground_state": {"method": "r²SCAN", "program": "dft", "energy_above_hull_meV_per_atom": 14, "magnetic_order": "ferromagnetic", "kind_of_order_is_decided_in_this_method": false}, "notes_on_the_results": {"notes": ["At Sn1, a coarser mesh of k-points changes the quadrupole splitting by 0.01 mm/s.", "So its gradient, in 10²¹ V/m², isn't given as a value: Vzz = −0.135 along c and η = 0.", "At Sn1 the calculation gives a contact hyperfine field of −4.5 T, counted as positive along the crystal's net spin moment.", "At Sn2, a coarser mesh of k-points changes the quadrupole splitting by 0.01 mm/s.", "So its gradient, in 10²¹ V/m², isn't given as a value: Vzz = −0.31 along c and η = 0.", "At Sn2 the calculation gives a contact hyperfine field of +8.3 T, counted as positive along the crystal's net spin moment.", "By Löwdin's projections, Sn1's valence shell holds 1.42 s and 2.47 p electrons, of which the p orbital along the axis of Vzz holds 0.83 electrons, and the two across it 0.82 each on average; Sn2's valence shell holds 1.42 s and 2.51 p electrons, of which the p orbital along the axis of Vzz holds 0.85 electrons, and the two across it 0.83 each on average. These counts move charge from anions to cations, so they compare only between sites with like neighbours, and to about 0.03 electron. In our tests an imbalance of under 0.2 electron followed the gradient poorly. In a few test crystals an s electron was worth about +3.6 mm/s of shift, and a p electron −0.4.", "The remaining notes are on the crystal's structure and ground state.", "The magnetic order is undecided, since the lowest states are too close to rank with confidence."]}, "run_times": {"this_property": ["r²SCAN single point with electric field gradients, 2 runs (16 atoms, spin-polarised): 35 s (392 k-points) and 1.7 min (768 k-points) on 16 vCPUs.", "r²SCAN single point (16 atoms, 1,152 k-points, spin-polarised): 78 s on 16 vCPUs (AMD EPYC).", "Together these used 58 vCPU-minutes."]}}